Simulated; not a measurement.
{"formula": "TlThSe2Cl", "space_group": "P2_1/m", "property": "band gap", "method": {"name": "HSE06, without phonons or spin–orbit coupling, but for the values that name the coupling", "program": "dft", "known_error": "In our tests on 150 semiconductors to which it gave 1 to 4 eV, HSE06 missed the measured gap by 0.3 eV on average, and was up to about 1 eV too narrow in ionic ones."}, "notes": ["The change that spin–orbit coupling makes to the gap is from HSE06 made self-consistent with it.", "In our tests on five halides of Tl or Pb, HSE06's gap with the coupling was 0.4 to 1.0 eV narrower than the measured one.", "Coordinates of k are in the reciprocal axes of the conventional cell."], "values": {"band_gap_eV": 2.67, "gap_type": "indirect", "valence_top_at": "zone-boundary point k = (0.5, 0, −0.5)", "conduction_bottom_at": "Γ", "least_direct_gap_eV": 2.9, "least_direct_gap_at": "zone-boundary point k = (0.5, 0, −0.5)", "band_gap_with_spin_orbit_eV": 2.63, "least_direct_gap_with_spin_orbit_eV": 2.87}, "structure": {"cell": {"a": 8.897, "b": 4.271, "c": 9.039, "beta": 105.77}, "sites": [["Tl", "2e", 0.1905, 0.25, 0.2411], ["Th", "2e", 0.6881, 0.25, 0.1711], ["Se", "2e", 0.1107, 0.25, 0.8663], ["Se", "2e", 0.5433, 0.25, 0.8333], ["Cl", "2e", 0.7776, 0.25, 0.4751]], "relaxed_in": "r²SCAN+rVV10", "starting_structure": "a calculated one from the Alexandria database"}, "ground_state": {"method": "r²SCAN+rVV10", "program": "dft", "energy_above_hull_meV_per_atom": 59, "band_gap_eV": 2.39, "band_gap_with_spin_orbit_eV": 2.36, "magnetic_order": "none"}, "run_times": {"this_property": ["HSE06 single point with band energies, 2 runs (10 atoms): 13 s (12 k-points, bands at 1 k-point) and 45 s (48 k-points, bands at 6 k-points) on 16 vCPUs (Intel Xeon).", "HSE06+SOC single point with band energies (10 atoms, 12 k-points, bands at 1 k-point): 1.7 min on 16 vCPUs (Intel Xeon).", "Together these used 42 vCPU-minutes."]}}